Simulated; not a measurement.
{"formula": "Sr6Pd3Au", "space_group": "P2_1/m", "property": "electric field gradients and quadrupole couplings", "method": {"name": "r²SCAN", "program": "our DFT code", "known_error": "These runs use's own PAW data, which differ from the ground state's."}, "notes": ["The gradients are for atoms at rest. Vzz is the tensor's principal value of largest size. A coupling is the size of eQVzz/h, for the isotope's tabulated quadrupole moment Q (Stone, IAEA, INDC(NDS)-0833, 2021). A site's number counts its element's sites in the structure's order.", "Spin–orbit coupling is left out, which can move the gradients at and beside Au. In our tests it moved some heavy elements' by next to nothing, and Bi's in Bi₂Se₃ by over half."], "caution": "Some of these results are doubtful; see the notes after them.", "structure": {"cell": {"a": 11.142, "b": 4.305, "c": 15.119, "beta": 110.1}, "sites": [["Sr", "2e", 0.0124, 0.25, 0.1146], ["Sr", "2e", 0.2519, 0.25, 0.8178], ["Sr", "2e", 0.336, 0.25, 0.5961], ["Sr", "2e", 0.3506, 0.25, 0.3282], ["Sr", "2e", 0.6321, 0.25, 0.9135], ["Sr", "2e", 0.9376, 0.25, 0.5926], ["Pd", "2e", 0.1743, 0.25, 0.9898], ["Pd", "2e", 0.5875, 0.25, 0.5242], ["Pd", "2e", 0.8405, 0.25, 0.3495], ["Au", "2e", 0.5706, 0.25, 0.2334]], "relaxed_in": "r²SCAN", "starting_structure": "a calculated one from the Alexandria database"}, "values": {"sites": {"Sr1": {"Vzz_1e21_V_per_m2": 1.1, "asymmetry": 0.5, "isotope": "87Sr", "quadrupole_coupling_size_MHz": 8.08, "highest_NQR_line_MHz": 1.32}, "Sr2": {"Vzz_1e21_V_per_m2": 4.93, "asymmetry": 0.43, "isotope": "87Sr", "quadrupole_coupling_size_MHz": 36.4, "highest_NQR_line_MHz": 5.97}, "Sr3": {"Vzz_1e21_V_per_m2": 6.56, "asymmetry": 0.02, "isotope": "87Sr", "quadrupole_coupling_size_MHz": 48.4, "highest_NQR_line_MHz": 8.06}, "Sr4": {"Vzz_1e21_V_per_m2": 2.9, "asymmetry": 0.86, "isotope": "87Sr", "quadrupole_coupling_size_MHz": 21.4, "highest_NQR_line_MHz": 3.34}, "Sr5": {"Vzz_1e21_V_per_m2": 5.24, "asymmetry": 0.29, "isotope": "87Sr", "quadrupole_coupling_size_MHz": 38.6, "highest_NQR_line_MHz": 6.4}, "Sr6": {"Vzz_1e21_V_per_m2": -2.9, "asymmetry": 0.24, "isotope": "87Sr", "quadrupole_coupling_size_MHz": 21.4, "highest_NQR_line_MHz": 3.55}, "Pd1": {"Vzz_1e21_V_per_m2": 1.23, "asymmetry": 0.39, "isotope": "105Pd", "quadrupole_coupling_size_MHz": 19.6, "highest_NQR_line_MHz": 5.72}, "Pd2": {"Vzz_1e21_V_per_m2": 8.7, "asymmetry": 0.2, "isotope": "105Pd", "quadrupole_coupling_size_MHz": 139, "highest_NQR_line_MHz": 41.3}, "Pd3": {"Vzz_1e21_V_per_m2": 5.25, "asymmetry": 0.46, "isotope": "105Pd", "quadrupole_coupling_size_MHz": 83.7, "highest_NQR_line_MHz": 24.2}, "Au": {"Vzz_1e21_V_per_m2": -14.8, "asymmetry": 0.01, "Vzz_axis": "towards a neighbouring Pd", "isotope": "197Au", "quadrupole_coupling_size_MHz": 196, "highest_NQR_line_MHz": 97.9}}}, "ground_state": {"method": "r²SCAN", "program": "our DFT code", "energy_above_hull_meV_per_atom": 55, "magnetic_order": "none"}, "notes_on_the_results": {"notes": ["By Löwdin's projections in our DFT code, Au's d orbitals hold 9.71 electrons, and dxy + dx²−y² − (dxz + dyz)/2 − dz² is 0.00, with z along the axis of Vzz. These counts move charge from anions to cations, so they compare only between sites with like neighbours, and to about 0.03 electron. A positive imbalance makes Vzz more positive, but uneven p orbitals, which aren't counted, often outweigh it.", "The gradient at Pd1, Pd2 and Pd3 is what is left of large parts that cancel. In our repeats of gradients over 0.3 × 10²¹ V/m² that passed our other checks, our DFT code's and VASP's sizes differed by over a quarter at 3 of 36 sites of Pd.", "The gradient at Au is less sure than the known error says. Those of linear gold(I) were 11 to 38% too small, and those of square-planar gold(III) up to 1.9 mm/s off, most of all where the measured one is near zero.", "At Sr1, Sr2, Sr3, Sr4, Sr5, Sr6, Pd1, Pd2 and Pd3, a coarser mesh of k-points may change the gradient by up to a quarter, or by 0.04 × 10²¹ V/m² where it is small.", "Where the asymmetry is near 1, Vzz's sign and axis say little."]}, "run_times": {"this_property": ["Our DFT code, r²SCAN single point with electric field gradients (20 atoms, 300 k-points): 2.0 min on 16 vCPUs (Intel Xeon).", "Our DFT code, r²SCAN single point with electric field gradients on a coarser k-mesh as a check (20 atoms, 144 k-points): 2.2 min on 4 vCPUs (Intel Xeon).", "Our DFT code, r²SCAN single point (20 atoms, 144 k-points): 64 s on 16 vCPUs (Intel Xeon).", "Together these used 58 vCPU-minutes."]}}